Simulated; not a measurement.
{"formula": "Cs3Co2F9", "space_group": "C2/c", "property": "refractive index and optical absorption", "method": {"name": "r²SCAN+U by independent particles, moved to HSE06's gap, without excitons, local fields, phonons or spin–orbit coupling", "program": "dft", "known_error": "We have no test on magnets, and in our tests on 54 other crystals with direct gaps over 1.2 eV, it missed the refractive index measured below the gap by 3% on average."}, "notes": ["In a magnet one shift for all transitions is crude, and those within an ion's own shell, which colour many such crystals, are missing.", "The onsets share the error of HSE06's gap. In our tests on 44 magnetic insulators of 3d metals, HSE06 missed the measured gap, mostly an edge of absorption, by 0.7 eV on average, and was usually too wide.", "Coordinates of k are in the reciprocal axes of the conventional cell.", "The remaining notes are on the crystal's structure and ground state.", "In our tests on five chlorides and bromides, the gap in r²SCAN with a U was up to 1.5 eV too narrow. We have tested no fluoride, whose gap may be several eV too narrow.", "r²SCAN+U can choose the wrong magnetic order, or give one to a crystal that really has none.", "With a U, an order of the d orbitals can distort a crystal far more than it really does."], "caution": "The crystal's structure or ground state is in some doubt; see the notes after the results.", "values": {"refractive_index_at_long_wavelengths": 1.56, "electronic_permittivity": 2.42, "refractive_index_at_589_nm": 1.57, "refractive_index_at_589_nm_by_polarisation": {"at 32° from a": 1.56, "along b": 1.57, "at 36° from c": 1.6}, "birefringence_at_long_wavelengths": 0.033, "birefringence_at_589_nm": 0.037, "abbe_number": 40, "onset_of_direct_absorption_at_1_per_μm_eV": 4.18, "onset_above_band_gap_eV": 0.22, "onset_of_direct_absorption_at_10_per_μm_eV": 5.03, "direct_absorption_at_589_nm_per_μm": 0, "efficiency_of_an_ideal_solar_cell_0.5_μm_thick_by_direct_absorption_percent": 0.0}, "structure": {"cell": {"a": 11.609, "b": 10.949, "c": 7.966, "beta": 94.43}, "sites": [["Cs", "4e", 0, 0.0874, 0.25], ["Cs", "8f", 0.1721, 0.4239, 0.0945], ["Co", "8f", 0.0969, 0.2516, 0.653], ["F", "4e", 0, 0.6116, 0.25], ["F", "8f", 0.0655, 0.1826, 0.8812], ["F", "8f", 0.0751, 0.3208, 0.4441], ["F", "8f", 0.1596, 0.1022, 0.5867], ["F", "8f", 0.2298, 0.3173, 0.7543]], "relaxed_in": "r²SCAN+U (U = 2.3 eV on Co)", "starting_structure": "a calculated one from the Alexandria database"}, "ground_state": {"method": "r²SCAN+U", "program": "dft", "energy_above_hull_meV_per_atom": 10, "magnetic_order": "ferromagnetic", "kind_of_order_is_decided_in_this_method": false}, "notes_on_the_results": {"notes": ["Every transition is moved up by 1.60 eV, which makes the least direct gap 3.96 eV, as in HSE06. That is also its band gap.", "The transition across r²SCAN+U's least direct gap, at a point near k = (0, 0.44, 0), is forbidden or nearly so: its Kane energy 2|p|²/m is under 0.01 eV. No transition at that point up to 3.0 eV higher has a mean Kane energy of 1 eV.", "Some polarisation reaches 1 per μm at 3.98 eV, and each has done so by 4.19 eV. But they don't all reach it at once until 4.94 eV.", "Up to 11 eV, the mean ε₂, smoothed by 0.1 eV, has 6 peaks, of which the lowest in energy and the most prominent are 1.1 at 5.2 eV, 0.92 at 7.1 eV, 1.5 at 7.8 eV and 1.5 at 8.1 eV.", "The remaining notes are on the crystal's structure and ground state.", "The crystal's relaxation began in space group R-3c with 28 atoms in the primitive cell, and didn't keep that symmetry.", "The magnetic order is undecided, since the lowest states are too close to rank with confidence."]}, "run_times": {"this_property": ["HSE06 single point with band energies (28 atoms, 18 k-points, bands at 5 k-points, spin-polarised): 2.8 min on 16 vCPUs (Intel Xeon).", "r²SCAN+U single point with independent-particle optics (28 atoms, 80 k-points, 252 bands, k·p interpolation between the k-points, spin-polarised): 99 s on 16 vCPUs (AMD EPYC).", "r²SCAN+U single point with independent-particle optics (28 atoms, 80 k-points, 1 k-point for the optics, 63 empty bands, spin-polarised): 96 s on 16 vCPUs (AMD EPYC).", "Together these used 97 vCPU-minutes."]}}